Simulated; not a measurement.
{"formula": "SnO", "space_group": "P4/nmm", "property": "Bader charges", "method": {"name": "r²SCAN+rVV10, with Bader's analysis of the density", "program": "our DFT code", "known_error": "In our tests on over 100 crystals, our DFT code's and VASP's mean charges of an element differed by 0.01 e in the median, and by about 0.3 e at most, in perchlorates, where our DFT code's match a calculation with all the electrons."}, "notes": ["A Bader charge is not an oxidation state: in a salt it's usually smaller, and in an alloy it also counts how the atoms share the space.", "Our own script averages the atoms' charges, and gives any maximum of the density on a bond between two like atoms of a non-metal or metalloid to those atoms.", "Electrons between the atoms, as in an electride, count as an atom's unless the density has a maximum there.", "The values leave out spin–orbit coupling."], "caution": "The crystal's structure or ground state is in some doubt; see the notes after the results.", "values": {"mean_charges_e": {"Sn": 1.33, "O": -1.33}, "mean_basin_volumes_Å3": {"Sn": 21.4, "O": 13.0}}, "structure": {"origin_choice": 2, "cell": {"a": 3.794, "c": 4.768}, "sites": [["Sn", "2c", 0.25, 0.25, 0.2403], ["O", "2a", 0.75, 0.25, 0]], "relaxed_in": "r²SCAN+rVV10", "starting_structure": "a measured one from the Crystallography Open Database"}, "ground_state": {"method": "r²SCAN+rVV10", "program": "our DFT code", "energy_above_hull_meV_per_atom": 39, "magnetic_order": "none"}, "notes_on_the_results": {"notes": ["The remaining notes are on the crystal's structure and ground state.", "Only estimates put some other structures of this formula higher, so one may still be lower. They rest partly on a stored DFT result in our DFT code's r²SCAN+rVV10, and partly on structures that a learned potential relaxed, and DFT didn't.", "The ground state's bands, in r²SCAN+rVV10, touch or overlap only slightly, and that functional can close a real gap."]}, "run_times": {"this_property": ["Our DFT code, r²SCAN+rVV10 single point with Bader charges (4 atoms, 588 k-points): 4 s on 4 vCPUs (AMD EPYC)."]}}